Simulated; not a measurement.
{"formula": "HfZrO4", "space_group": "P2_1", "property": "a dopant's or impurity's charge states, levels and formation energy", "of": {"defect": "As on Hf's site"}, "series": ["Guests on Hf's site in HfZrO4 (P2_1)", "As on Hf's site in different crystals"], "results": {"r²SCAN": {"method": {"name": "r²SCAN supercell at one k-point, searched from several starting structures in PBEsol, with more supplied afterwards, corrected for its size, and set against HSE06's band edges, with the energies of the states that are stable or nearly so from a larger supercell of 192 atoms", "program": "VASP 6.6.1 for the supercells and the alignment of the band edges, and our DFT code for the host's permittivities, gap in HSE06 and competing phases, with our own scripts for the search, the relaxations and the size correction", "known_error": "As it's run here, 16 levels of single donors were 0.12 eV from measured ones on average, or 39% of their mean depth. It gave no value for 4 more, which may be the harder ones. The tests of the method as it's run here weren't blind: the calculation, and our rules for which values count, were refined after results on those cases had been seen, though nothing was fitted to them. With earlier builds and no larger supercell, a blind test missed our pass mark on 20 donors, whose depths were 0.15 eV from measured ones on average (75% of the mean depth). Formation energies were checked only for 8 interstitial 3d metals in Si, and were 0.43 eV (16%) from measured ones on average, and mostly too low.", "formation_energies": "They are VASP's, all lowered by 0.19 eV, which is our DFT code's difference from it on single points at a charge of −1, each with its own elements. That is because VASP's PAW files here are lighter."}, "values": {"host_band_gap_in_HSE06_eV": 5.71, "stable_charges": [1, -1, -3], "further_charges_may_be_stable": true, "transition_levels": [{"charges": "+1/-1", "above_valence_band_eV": 2.46, "below_conduction_band_eV": 3.25}, {"charges": "-1/-3", "above_valence_band_eV": 4.62, "below_conduction_band_eV": 1.09}], "formation_energy_with_fermi_level_at_valence_band_top_eV": {"+1": -1.08, "0": 1.71, "-1": 3.83, "-2": 8.89, "-3": 13.07}, "formation_energy_with_fermi_level_in_mid_gap_eV": 0.98, "growth_for_these_energies": {"favours_the_defect": "most", "chemical_potentials_from_elements_at_0_K_eV": {"As": -0.76, "Hf": -8.21}, "in_equilibrium_with": ["the phases into which the crystal would decompose, in its place", "solid As₂O₃ from the Materials Project", "solid Hf₂O(AsO₄)₂ (structure by analogy)", "solid HfO₂ from the Materials Project"]}, "capture_of_a_carrier": {"charge_before": 1, "captures": "electron", "zero_phonon_line_eV": 2.91, "relaxation_energy_eV": 1.93, "mean_phonon_energy_meV": 49, "huang_rhys_factor": 39.4, "classical_barrier_to_nonradiative_capture_eV": 0.12, "emission_peak_if_radiative_eV": 0.98, "emission_width_at_300_K_eV": 0.84}}, "bader_charges": {"method": "Bader's partition of r²SCAN's density in our DFT code, on VASP's structures and spins, in units of e. They are usually much smaller than formal charges.", "by_the_cell's_charge": {"+1": {"guest": 2.79, "atom_that_it_replaces": 2.74, "nearest_neighbours": [{"element": "O", "count": 6, "mean_charge": -1.29, "in_the_perfect_crystal": -1.36}]}, "−1": {"guest": 1.85, "atom_that_it_replaces": 2.74, "nearest_neighbours": [{"element": "O", "count": 3, "mean_charge": -1.32, "in_the_perfect_crystal": -1.35}]}, "−3": {"guest": 0.82, "atom_that_it_replaces": 2.74, "nearest_neighbours": [{"element": "O", "count": 2, "mean_charge": -1.31, "in_the_perfect_crystal": -1.35}]}, "−5": {"guest": -0.36, "atom_that_it_replaces": 2.74, "nearest_neighbours": [{"element": "O", "count": 1, "mean_charge": -1.28, "in_the_perfect_crystal": -1.36}]}}}, "second_code": {"method": "Our DFT code repeated the stable states in r²SCAN as single points on VASP's structures and spins, with its own PAW files and its own energies of the elements. It then searched each for a lower electronic state, with the spin free and the atoms held. The structures, the band edges, any change in a larger supercell and any hydrogen-like estimate are taken from the first calculation, so those aren't checked.", "levels_above_valence_band": {"(+1/−1)": {"VASP_eV": 2.46, "dft_eV": 2.49, "difference_as_percent_of_the_gap": 0.5}, "(−1/−3)": {"VASP_eV": 4.62, "dft_eV": 4.6, "difference_as_percent_of_the_gap": -0.3}}, "formation_energy_from_the_elements_in_mid_gap": {"VASP_eV": 8.62, "dft_eV": 8.43, "difference_as_percent": -2.2}, "search_by_charge": {"+1": "It found no state more than 0.05 eV lower.", "−1": "It found no state more than 0.05 eV lower.", "−3": "It found no state more than 0.05 eV lower.", "−5": "It found no state more than 0.05 eV lower."}}, "g0w0": {"method": "Our DFT code ran G₀W₀ from r²SCAN, without spin–orbit coupling, on the host's own cell, with a k-mesh of 3×3×3, and on the defect's closed shells, with the supercell's 96 sites and one k-point. A closed shell's quasiparticle gives the level with the atoms held, and our own code corrects that for the cell's size, taking its charge as a point. VASP's energy of the relaxation that follows is added where an electron leaves, and subtracted where one arrives. A level that takes several electrons at once is the mean of its steps. These levels weren't converged in the cell's size or checked against measurements, and a d or f level can depend strongly on the functional from which G₀W₀ starts.", "host's_gap_eV": 6.01, "levels": {"(+1/−1)": {"r²SCAN's_level_as_percent_of_HSE06's_gap": 43, "G₀W₀'s_level_above_its_valence_band_eV": 2.56, "as_percent_of_its_gap": 43, "steps": [{"from_charge": 1, "to_charge": 0, "G₀W₀'s_level_with_the_atoms_held_eV": 5.05, "r²SCAN's_relaxation_energy_eV": 1.93, "change_in_a_larger_supercell_eV": -0.04}, {"from_charge": -1, "to_charge": 0, "G₀W₀'s_level_with_the_atoms_held_eV": 1.14, "r²SCAN's_relaxation_energy_eV": 0.93, "change_in_a_larger_supercell_eV": -0.02}]}}}}, "HSE06": {"method": {"name": "HSE06 supercell at one k-point, with the atoms relaxed from where r²SCAN left them after a search in PBEsol, and from the structures that were supplied afterwards, and corrected for its size, with r²SCAN's changes of energy in a larger supercell of 192 atoms", "program": "Our DFT code, after the semilocal runs in VASP 6.6.1, with our own scripts for the search, the relaxations and the size correction", "known_error": "As it's run here, 19 levels of single donors were 0.10 eV from measured ones on average, or 32% of their mean depth. It gave no value for 1 more, which may be the harder ones. The tests of the method as it's run here weren't blind: the calculation, and our rules for which values count, were refined after results on those cases had been seen, though nothing was fitted to them. With an earlier build of VASP, no larger supercell and the atoms held, a blind test missed our pass mark on 20 donors, whose depths were 0.13 eV from measured ones on average (59% of the mean depth)."}, "values": {"host_band_gap_eV": 5.74, "stable_charges": null, "transition_levels": [{"charges": "+1/-1", "above_valence_band_eV": 2.55, "below_conduction_band_eV": 3.18}, {"charges": "-1/-3", "above_valence_band_eV": 4.69, "below_conduction_band_eV": 1.05}, {"charges": "-3/-5", "above_valence_band_eV": null, "below_conduction_band_eV": null}]}}, "DD-RSH-CAM": {"method": {"name": "DD-RSH-CAM supercell at one k-point, with the atoms relaxed from where r²SCAN left them after a search in PBEsol, and from the structures that were supplied afterwards, and corrected for its size, with r²SCAN's changes of energy in a larger supercell of 192 atoms", "program": "Our DFT code, after the semilocal runs in VASP 6.6.1, with our own scripts for the search, the relaxations and the size correction", "known_error": "As it's run here, 20 levels of single donors were 0.15 eV from measured ones on average, or 50% of their mean depth, and mostly too deep. The tests of the method as it's run here weren't blind: the calculation, and our rules for which values count, were refined after results on those cases had been seen, though nothing was fitted to them. With an earlier build of VASP, no larger supercell and the atoms held, a blind test missed our pass mark on 17 donors, whose depths were 0.19 eV from measured ones on average (79% of the mean depth)."}, "values": {"host_band_gap_eV": 6.72, "stable_charges": null, "transition_levels": [{"charges": "+1/-1", "above_valence_band_eV": 3.28, "below_conduction_band_eV": 3.44}, {"charges": "-1/-3", "above_valence_band_eV": 5.37, "below_conduction_band_eV": 1.36}, {"charges": "-3/-5", "above_valence_band_eV": null, "below_conduction_band_eV": null}]}}}, "agreement": "This defect has no settled list of stable charges in HSE06 or DD-RSH-CAM, so the functionals aren't compared on those, or on whether it has donor or acceptor levels. Of the levels that can be compared, (+1/−1) differs most: r²SCAN, HSE06 and DD-RSH-CAM put it 43%, 44% and 49% of the way up their gaps, and differ by 6% of the gap. Levels that aren't settled in HSE06 and DD-RSH-CAM are left out of this comparison, and may differ more. These results aren't independent: they share the structures that were supplied, the hybrids otherwise start from r²SCAN's structures and spins, or from each other's, and try no other charge, and r²SCAN takes HSE06's band edges.", "formation_energy_from_the_elements_in_mid_gap": {"about": "The guest comes from its element at 0 K, and any atom that it replaces returns to its own, so no compound limits their chemical potentials. The Fermi level is in the middle of HSE06's gap, and each method has its own lowest charge there. The elements have r²SCAN's structures and magnetic orders in each method, but for weak moments and moves worth under 0.05 eV, and any change that r²SCAN found in a larger supercell is added in each. Unless it's noted otherwise, the r²SCAN and rev-vdW-DF2 values are VASP's, shifted by our DFT code's difference from it on single points in r²SCAN. The HSE06 value comes from the same code and supercells as its levels, with no dispersion forces. The rev-vdW-DF2 value comes from single points in VASP on r²SCAN's structures and spins, at each charge within 0.5 eV of the lowest in r²SCAN. HSE06's and rev-vdW-DF2's formation energies haven't been checked against measurements.", "r²SCAN": {"program": "VASP, shifted towards our DFT code", "charge": -1, "energy_eV": 8.43}, "HSE06": {"no_value": "It isn't settled in this method."}, "rev-vdW-DF2": {"program": "VASP, shifted towards our DFT code", "charge": -1, "energy_eV": 7.61}, "agreement": {"on_the_sign": "they agree", "spread_eV": 0.82, "spread_as_percent_of_the_mean_size": 10}}, "explaining_quantities": {"about": "These are for the first supercell, and the charges that came out stable, except those whose energy is only an estimate. Each functional relaxes from the last one's structure, and stops once it's predicted to gain under 8 meV more (16 in r²SCAN, after its first step), so distances may be a few hundredths of an Å off its own minimum, or still the last one's. One k-point can split bonds that should be equal, by as much as 6% for a soft centre in a narrow gap, and so a splitting of that size doesn't show a real distortion. A guest's move off its site may be false too. Orbitals are Kohn–Sham ones at the supercell's one k-point, which misses the band edges, and count from that functional's own valence-band top with no correction for the cell's charge, so they aren't transition levels. The nearest atoms needn't all be bonded.", "host_band_edges_on_r²SCAN's_structure_with_the_mean_potentials_aligned": {"r²SCAN": {"valence_band_top_eV": 0.0, "conduction_band_bottom_eV": 4.57}, "HSE06": {"valence_band_top_eV": -0.73, "conduction_band_bottom_eV": 4.98}}, "host_static_permittivity_in_r²SCAN_principal_values": [20.5, 24.6, 25.8], "r²SCAN": {"moments_and_shares": "within VASP's atomic spheres", "nearest_atoms_of_the_replaced_atom_Å": {"O": [2.03, 2.11, 2.13, 2.13, 2.14, 2.23, 2.25]}, "by_charge": {"+1": {"nearest_atoms_Å": {"O": [1.8, 1.85, 1.88, 1.9, 1.9, 2.02, 2.98]}, "guest_off_its_site_Å": 0.29, "largest_move_of_a_host_atom_Å": 0.45, "the_cell's_moment_μB": 0, "highest_filled_orbital": {"eV": -0.06, "percent_on_the_guest": 0}, "lowest_empty_orbital": {"eV": 3.64, "percent_on_the_guest": 27}}, "-1": {"nearest_atoms_Å": {"O": [1.85, 1.89, 1.93, 2.42, 2.46, 2.65, 2.74]}, "guest_off_its_site_Å": 0.36, "largest_move_of_a_host_atom_Å": 0.29, "the_cell's_moment_μB": 0, "highest_filled_orbital": {"eV": 0.94, "percent_on_the_guest": 27}, "lowest_empty_orbital": {"eV": 4.63, "percent_on_the_guest": 2}}, "-3": {"nearest_atoms_Å": {"O": [1.83, 1.89, 2.72, 2.73, 2.77, 2.94, 3.01]}, "guest_off_its_site_Å": 0.81, "largest_move_of_a_host_atom_Å": 1.12, "the_cell's_moment_μB": 0, "highest_filled_orbital": {"eV": 2.73, "percent_on_the_guest": 40}, "lowest_empty_orbital": {"eV": 4.62, "percent_on_the_guest": 1}}, "-5": {"is_settled": false, "nearest_atoms_Å": {"O": [1.98, 2.75, 2.92, 3.0], "Hf": [2.76], "Zr": [2.86, 2.96]}, "guest_off_its_site_Å": 1.22, "largest_move_of_a_host_atom_Å": 2.2, "the_cell's_moment_μB": 0, "highest_filled_orbital": {"eV": 2.1, "percent_on_the_guest": 44}, "lowest_empty_orbital": {"eV": 4.41, "percent_on_the_guest": 4}}}}, "HSE06": {"moments_and_shares": "Hirshfeld's and Voronoi's, in our DFT code", "nearest_atoms_of_the_replaced_atom_Å": {"O": [2.04, 2.12, 2.14, 2.14, 2.14, 2.23, 2.26]}, "by_charge": {"+1": {"is_settled": false, "nearest_atoms_Å": {"O": [1.78, 1.82, 1.86, 1.87, 1.87, 2.01, 3.0]}, "guest_off_its_site_Å": 0.29, "largest_move_of_a_host_atom_Å": 0.46, "the_cell's_moment_μB": 0, "highest_filled_orbital": {"eV": -0.05, "percent_on_the_guest": 0}, "lowest_empty_orbital": {"eV": 5.13, "percent_on_the_guest": 19}}, "-1": {"is_settled": false, "nearest_atoms_Å": {"O": [1.82, 1.85, 1.88, 2.49, 2.49, 2.67, 2.78]}, "guest_off_its_site_Å": 0.39, "largest_move_of_a_host_atom_Å": 0.3, "the_cell's_moment_μB": 0, "highest_filled_orbital": {"eV": 1.25, "percent_on_the_guest": 30}, "lowest_empty_orbital": {"eV": 5.82, "percent_on_the_guest": 1}}, "-3": {"is_settled": false, "nearest_atoms_Å": {"O": [1.82, 1.88, 2.72, 2.75, 2.8, 2.93], "Zr": [3.0]}, "guest_off_its_site_Å": 0.83, "largest_move_of_a_host_atom_Å": 1.11, "the_cell's_moment_μB": 0, "highest_filled_orbital": {"eV": 3.05, "percent_on_the_guest": 45}, "lowest_empty_orbital": {"eV": 5.77, "percent_on_the_guest": 3}}, "-5": {"is_settled": false, "nearest_atoms_Å": {"O": [1.96, 2.74, 2.95, 3.03], "Hf": [2.74], "Zr": [2.86, 2.95]}, "guest_off_its_site_Å": 1.24, "largest_move_of_a_host_atom_Å": 2.22, "the_cell's_moment_μB": 0, "highest_filled_orbital": {"eV": 2.38, "percent_on_the_guest": 50}, "lowest_empty_orbital": {"eV": 5.53, "percent_on_the_guest": 8}}}}, "DD-RSH-CAM": {"moments_and_shares": "Hirshfeld's and Voronoi's, in our DFT code", "nearest_atoms_of_the_replaced_atom_Å": {"O": [2.04, 2.11, 2.12, 2.12, 2.15, 2.24, 2.3]}, "by_charge": {"+1": {"is_settled": false, "nearest_atoms_Å": {"O": [1.77, 1.81, 1.84, 1.85, 1.87, 2.02, 3.04]}, "guest_off_its_site_Å": 0.28, "largest_move_of_a_host_atom_Å": 0.48, "the_cell's_moment_μB": 0, "highest_filled_orbital": {"eV": -0.06, "percent_on_the_guest": 0}, "lowest_empty_orbital": {"eV": 6.34, "percent_on_the_guest": 16}}, "-1": {"is_settled": false, "nearest_atoms_Å": {"O": [1.8, 1.82, 1.86, 2.54, 2.57, 2.7, 2.85]}, "guest_off_its_site_Å": 0.43, "largest_move_of_a_host_atom_Å": 0.34, "the_cell's_moment_μB": 0, "highest_filled_orbital": {"eV": 1.42, "percent_on_the_guest": 34}, "lowest_empty_orbital": {"eV": 6.81, "percent_on_the_guest": 1}}, "-3": {"is_settled": false, "nearest_atoms_Å": {"O": [1.8, 1.86, 2.73, 2.81, 2.86, 2.92], "Zr": [2.98]}, "guest_off_its_site_Å": 0.85, "largest_move_of_a_host_atom_Å": 1.12, "the_cell's_moment_μB": 0, "highest_filled_orbital": {"eV": 3.39, "percent_on_the_guest": 47}, "lowest_empty_orbital": {"eV": 6.76, "percent_on_the_guest": 4}}, "-5": {"is_settled": false, "nearest_atoms_Å": {"O": [1.94, 2.74, 3.0, 3.04], "Hf": [2.74], "Zr": [2.85, 2.97]}, "guest_off_its_site_Å": 1.24, "largest_move_of_a_host_atom_Å": 2.23, "the_cell's_moment_μB": 0, "highest_filled_orbital": {"eV": 2.71, "percent_on_the_guest": 51}, "lowest_empty_orbital": {"eV": 6.52, "percent_on_the_guest": 8}}}}}, "structure": {"host": {"relaxed_in": "r²SCAN", "relaxed_by": "our DFT code", "cell": {"a": 5.051, "b": 5.078, "c": 5.266, "beta": 90.03}, "sites": [["Hf", "2a", 0.2324, 0, 0.032], ["Zr", "2a", 0.234, 0.501, 0.4687], ["O", "2a", 0.0368, 0.2497, 0.7328], ["O", "2a", 0.0386, 0.7501, 0.7708], ["O", "2a", 0.428, 0.1385, 0.3663], ["O", "2a", 0.4337, 0.6431, 0.1328]], "starting_structure": "an ordered model of a disordered alloy, made by putting other elements into a structure from the Materials Project or the Crystallography Open Database and relaxing it with the learned potential PET-OMat"}, "defect_in_r²SCAN": {"supercell_vectors_Å": [[-0.005, 0.0, 10.532], [10.099, 0.0, 5.265], [-0.002, 10.155, 5.266]], "the_16_nearest_atoms_from_the_guest_by_charge_Å": {"+1": [["O", 1.26, 0.82, -1.0], ["O", 0.92, -1.57, 0.32], ["O", 0.82, 0.72, 1.53], ["O", -1.0, -0.86, -1.37], ["O", -1.24, 1.35, 0.51], ["O", -1.34, -1.05, 1.09], ["O", -1.37, 1.63, -2.08], ["Zr", -0.09, -2.39, 2.18], ["O", 1.63, -1.69, -2.29], ["Zr", -0.11, 2.69, 2.04], ["Hf", -2.43, -2.31, -0.5], ["Zr", -2.53, 0.13, 2.43], ["Zr", 2.62, 0.15, 2.44], ["Hf", 2.63, -2.4, -0.54], ["O", 0.92, 3.48, 0.34], ["Hf", -2.46, 2.68, -0.62]], "-1": [["O", 1.45, 0.71, -0.89], ["O", 0.74, -1.68, 0.44], ["O", 0.65, 0.75, 1.65], ["O", -1.35, -1.25, -1.58], ["O", -1.74, -1.26, 1.18], ["O", -1.9, 1.47, 1.12], ["O", -1.47, 1.46, -1.79], ["O", 1.41, -1.79, -2.19], ["Zr", -0.36, -2.46, 2.21], ["O", 0.68, 3.33, 0.43], ["Zr", -0.39, 2.62, 2.19], ["Zr", 2.39, 0.06, 2.55], ["Hf", 2.42, -2.49, -0.47], ["Hf", 2.38, 2.62, -0.41], ["Hf", -2.64, -2.43, -0.44], ["Zr", 2.37, 0.06, -2.75]], "-3": [["O", 1.02, 1.03, -1.12], ["O", 0.25, 1.02, 1.57], ["O", -2.17, -1.21, 1.1], ["O", -0.03, -2.72, 0.21], ["O", -1.82, -1.15, -1.73], ["O", 0.93, -1.66, -2.24], ["O", -2.34, 1.58, 1.03], ["Zr", 1.92, 0.09, 2.33], ["Hf", 1.85, -2.43, -0.5], ["O", -1.9, 1.57, -1.93], ["O", 2.93, 1.39, 0.78], ["Zr", -0.84, -2.48, 2.09], ["O", 3.0, -1.2, 1.03], ["Hf", 1.99, 2.76, -0.54], ["O", 0.92, -1.75, 2.86], ["Zr", 1.97, 0.18, -2.86]], "-5, not settled": [["O", 0.97, 0.84, 1.5], ["O", -0.64, -0.64, 2.6], ["Hf", 1.69, 2.18, -0.05], ["Zr", -0.9, 1.64, 2.17], ["O", -2.3, 1.05, -1.46], ["Zr", 1.58, -0.46, -2.46], ["O", -2.16, -1.69, -1.23], ["O", 0.63, -2.35, -1.89], ["O", -0.27, -3.03, 0.71], ["O", -0.18, 0.23, -3.15], ["O", 0.02, 3.06, 0.81], ["O", -2.74, 0.94, 1.4], ["O", 2.77, 0.88, -1.53], ["Zr", 1.37, -0.64, 2.97], ["Hf", 1.53, -2.99, -0.11], ["O", 2.55, -1.63, 1.48]]}}}, "notes": {"on all the methods": ["Charges from +1 to −5 were calculated, in a supercell of 96 atoms whose images lie 10.5 Å apart. There, at one mean-value k-point, away from Γ, VASP relaxed 36 defect structures with PBEsol, and then, with r²SCAN, the best at each charge that the defect held. A relaxation stops, often at its first step in the second functional, once it is predicted to gain under 4 meV more in the first or 8 meV in the second (16 after its first step), and that gain is counted. One that runs out of steps may have up to 50 meV left. The size correction (after Kumagai and Oba) uses a static permittivity of 20 to 26 by axis. Of the structures in PBEsol, 12 began from random distortions, at charges of +1, 0 and −1. Where PBEsol left other forms near the best there, the lowest few were relaxed in r²SCAN too. Last, three in PBEsol began from the best structure of a nearby charge. That stage found no clearly lower state that is counted. After all that, four more structures were supplied, since other runs of ours suggested a lower state or a further stable charge. At −3 and −5 there were two that we had relaxed from the same defect's structure in a like crystal. At −2 and −4 there were two that we had relaxed from the structure that was supplied at the next charge. Each was relaxed in r²SCAN in the first supercell and, if it was sound there, in the larger one, which decides. At −2, −3, −4 and −5 it gave the only state that the defect holds by itself in r²SCAN. This study's search in PBEsol hadn't reached −2, −3, −4 and −5.", "Only the nearest neighbours are listed, so longer bonds may be left out.", "Every value leaves out spin–orbit coupling, which in r²SCAN narrows the host's gap by 0.03 eV (1%).", "The host was relaxed with its symmetry kept. On a coarser k-mesh that both codes took, VASP's gap with the supercell's PAW files differs from our DFT code's in HSE06 by −0.027 eV (−0.5%), and in DD-RSH-CAM by −0.045 eV (−0.7%). The conduction-band bottom is set by our DFT code's gap, so depths below it from VASP's cells would change by as much against VASP's own.", "DD-RSH-CAM's share of exact exchange comes from the electronic permittivity in r²SCAN, and wasn't made self-consistent. Fitted to the screening in the random-phase approximation on r²SCAN's bands, its inverse range is 1.51 Å⁻¹.", "The search can still miss a lower structure. In 91 settled defects of a random sample, twelve further random starting structures at each charge that they held lowered the least energy at some Fermi level by over 0.1 eV in 11, in r²SCAN's first supercell. The median of those falls was 0.4 eV (17% of the gap), and the largest 1.9 eV. Counting unstable charges too, 27 of 424 states fell by over 0.1 eV. This record's values include no such further random structures.", "To scale any error here, 0.1 eV is 1.8% of this crystal's gap in HSE06. The tests and other runs of ours that the methods' notes cite mostly used earlier builds of the programs."], "on r²SCAN": ["Aligned by the mean electrostatic potential, HSE06's valence-band top lies 0.73 eV below r²SCAN's, and its conduction-band bottom 0.41 eV above r²SCAN's, whose gap is 4.57 eV with the supercell's settings. Unless it is said below, a deep level stays put while those edges move, so its depth changes by that edge's shift.", "With r²SCAN, VASP also relaxed the states that are stable or nearly so in a larger supercell, of 192 atoms whose images lie 14.3 Å apart, and corrected them likewise. That changed their energies by +0.05 eV at +1, 0.00 eV at 0, −0.01 eV at −1, −0.03 eV at −2, −0.08 eV at −3, −0.01 eV at −4 and +0.07 eV at −5. The results include those changes, while the structures and the relaxation that follows a capture are the first cell's. Any other charge takes the change of the nearest one that was repeated. Counting from the valence-band top, the first cell alone gave (+1/−1) at 2.49 eV; (−1/−3) at 4.65 eV; (−3/−5) at 4.93 eV. Not all of that is settled.", "The level (+1/−1) takes more than one electron at once (negative U), and there the charge 0 lies 0.34 eV higher. The level (−1/−3) takes more than one electron at once (negative U), and there the charge −2 lies 0.45 eV higher.", "At a charge of +1, it has 6 O at 1.80 to 2.02 Å, where Hf had 7 O at 2.03 to 2.25 Å (of which 1 O is now 2.98 Å away), and lies 0.3 Å off the site. At a charge of −1, it has 3 O at 1.85 to 1.93 Å, where Hf had 7 O at 2.03 to 2.25 Å (of which 4 O are now 2.42 to 2.74 Å away), and lies 0.4 Å off the site. At a charge of −3, it has 2 O at 1.83 to 1.89 Å, where Hf had 7 O at 2.03 to 2.25 Å (of which 5 O are now 2.72 to 3.13 Å away), and lies 0.8 Å off the site, and one O atom has moved 1.1 Å away from the defect's site. At a charge of −5, it has 1 O at 1.98 Å, where Hf had 7 O at 2.03 to 2.25 Å (of which 6 O are now 2.75 to 3.62 Å away), and lies 1.2 Å off the site, and one O atom has moved 2.2 Å off its site.", "These energies put the crystal 19 meV per atom above its competing phases of other formulas, which is within the functional's error, so it is taken as level with them, which narrows the chemical potentials' range or fixes them.", "At a charge of +1 the defect can capture an electron from the conduction-band bottom, which frees 2.91 eV. The atoms then move, by 4.6 amu^½ Å in mass-weighted distance, and give 1.93 eV to phonons, so the emission peaks at 0.98 eV. Of that relaxation, 0.28 eV is the correction for the cell's size, mostly for the ions' polarisation beyond it. The motion and its forces are only those within the cell. By the forces that set off that motion, the phonons' mean energy is 49 meV, and so the Huang–Rhys factor is 39. That makes the band 0.73 eV wide at half its height in the cold, and 0.84 eV at 300 K. The two states' parabolas cross 0.12 eV up, which is the classical barrier to capture without light. Any error in HSE06's gap passes into these energies. This capture is at the level (+1/0), 2.79 eV above the valence-band top and 2.91 eV below the conduction-band bottom. That isn't among the levels above, since the state at a charge of 0 misses being stable by 0.34 eV where it comes nearest. In that state, with one unpaired electron and 62% of the atoms' spin on one As and two O, it has 5 O at 1.81 to 2.21 Å, where Hf had 7 O at 2.03 to 2.25 Å (of which 2 O are now 2.58 to 2.80 Å away), and lies 0.4 Å off the site. Stiff modes rule the phonons' mean energy, so the Huang–Rhys factor is a lower bound. The electron is taken from its band's edge, though by this method it first traps itself in this crystal, by 0.38 eV, which would lower the zero-phonon line by as much. In our tests of an earlier version of this method in GaN, emission peaks were 0.15 to 0.9 eV too low, or 4 to 26% of its gap.", "At a charge of −5 the correction for the cell's size is 1.7 eV. It takes the charge as a point, and hasn't been tested here at so high a charge, so what rests on that state is less sure than usual. The study stops at a charge of −5, though the defect may have room for more electrons. So a level may be missing, and the formation energy too high where the Fermi level is high.", "At a charge of −5, but for the move of the conduction-band bottom to HSE06's, electrons are bound hardly more deeply than in the perfect crystal, if at all, and may lie on the host. So that charge isn't counted. Whether a charge more negative than −3 is stable isn't known, since that turns on an energy that this method can't give.", "These numbers aren't settled, and are only for information. With the Fermi level at the valence-band top, the formation energy came out at 18.35 eV at a charge of −4 and 23.07 eV at −5. Counted from the valence-band top, the runs put the level (−3/−5) at 5.00 eV.", "O₂ is taken as no richer than at 1000 K and 1 bar, and all else is at 0 K. With the Fermi level less than 1.08 eV above the valence-band top, or less than 1.87 eV below the conduction-band bottom, its energy is below zero, so it would form until it had pushed the Fermi level back.", "HSE06 often makes so wide a gap too narrow, by a few tenths of an eV or, in the widest, by over 2 eV, so levels may lie further from one edge or both than is given, and one just inside the true gap may be missed. The edges' error also passes into the formation energies of charged states, and of those with a shallow or localised carrier.", "The chemical potentials rest on energies at 0 K in r²SCAN, by our DFT code, of the elements, the host and any competing phases, each relaxed within its symmetry and searched for lower magnetic states in small cells. Those phases were picked from lists of known and predicted crystals by earlier calculations and learned potentials' estimates, so one may have been missed. Unmeasured cells that seem to be only the host with a little of the guest weren't counted.", "The potentials depend on a compound of which our lists have no measured structure. If it isn't really so stable, the defect would usually cost less."], "on HSE06": ["Our DFT code then relaxed the perfect cell and eight of the defect's structures in HSE06, on the same lattice. The perfect cell's atoms moved by up to 0.02 Å, which gained 0.13 eV, and the defect's structures were given the same moves beforehand. The valence-band top and the gap of 5.74 eV are HSE06's by our DFT code for the crystal's own cell, whose atoms were relaxed likewise, but on a k-mesh and with its symmetry kept. That widened the gap by 0.03 eV.", "The study in r²SCAN has these doubts. At a charge of −5, but for the move of the conduction-band bottom to HSE06's, electrons are bound hardly more deeply than in the perfect crystal, if at all, and may lie on the host. So that charge isn't counted. Whether a charge more negative than −3 is stable isn't known, since that turns on an energy that this method can't give. The hybrid started only from what was supplied, and from that study's structures, so a level beside a charge of −5 isn't settled here either.", "At each structure's end our DFT code searched for a lower electronic state, with the net spin free. The atoms were held in that search, so it can miss a state that is lower only once they have moved. For the states that count it found none more than 0.03 eV lower.", "Last, this hybrid relaxed the defect straight from each supplied structure. At −2, −3, −4 and −5 that gave the state that counts, whose gain on relaxing is from there.", "With r²SCAN, VASP also relaxed the states that are stable or nearly so in a larger supercell, of 192 atoms whose images lie 14.3 Å apart, and corrected them likewise. That changed their energies by +0.05 eV at +1, 0.00 eV at 0, −0.01 eV at −1, −0.03 eV at −2, −0.08 eV at −3, −0.01 eV at −4 and +0.07 eV at −5. HSE06 wasn't run in that cell, and its energies at those charges are given the same changes. Any other charge takes the change of the nearest one that was repeated.", "As the Fermi level rises through the gap, the defect's charge seems to go from +1 to −1, then −3, then −5. (+1/−1) lies 2.55 eV above the valence-band top and 3.18 eV below the conduction-band bottom. It takes more than one electron at once (negative U), and there the charge 0 lies 0.49 eV higher. (−1/−3) lies 4.69 eV above the valence-band top and 1.05 eV below the conduction-band bottom. It takes more than one electron at once (negative U), and there the charge −2 lies 0.56 eV higher. (−3/−5) isn't settled, and came out 5.14 eV above the valence-band top and 0.60 eV below the conduction-band bottom. It takes more than one electron at once (negative U), and there the charge −4 lies 0.34 eV higher.", "Counting from the valence-band top, the study from r²SCAN's energies, in HSE06's gap of 5.71 eV on r²SCAN's structure, has (+1/−1) at 2.46 eV; (−1/−3) at 4.62 eV; (−3/−5) at 5.00 eV. Not all of that study's levels are settled.", "At a charge of +1, it has 6 O at 1.78 to 2.01 Å, where Hf had 7 O at 2.04 to 2.26 Å (of which 1 O is now 3.00 Å away), and lies 0.3 Å off the site. At a charge of −1, it has 3 O at 1.82 to 1.88 Å, where Hf had 7 O at 2.04 to 2.26 Å (of which 4 O are now 2.49 to 2.78 Å away), and lies 0.4 Å off the site. At a charge of −3, it has 2 O at 1.82 to 1.88 Å, where Hf had 7 O at 2.04 to 2.26 Å (of which 5 O are now 2.72 to 3.16 Å away), and lies 0.8 Å off the site, and one O atom has moved 1.1 Å away from the defect's site. At a charge of −5, it has 1 O at 1.96 Å, where Hf had 7 O at 2.04 to 2.26 Å (of which 6 O are now 2.74 to 3.63 Å away), and lies 1.2 Å off the site, and one O atom has moved 2.2 Å off its site.", "The defect's own relaxation in HSE06 gained 0.05 eV at +1, 0.03 eV at 0, 0.05 eV at −1, 0.03 eV at −2, 0.03 eV at −3, 0.03 eV at −4 and 0.03 eV at −5.", "The following capture's numbers are only for information, and aren't settled, since one of its two states isn't counted as stable. At a charge of 0 the defect can capture a hole from the valence-band top, which frees 3.05 eV. The atoms then move, by 5.3 amu^½ Å in mass-weighted distance, and give 2.02 eV to phonons, so the emission peaks at 1.02 eV. Of that relaxation, 0.32 eV is the correction for the cell's size, mostly for the ions' polarisation beyond it. The motion and its forces are only those within the cell. By the forces that set off that motion, the phonons' mean energy is 45 meV, and so the Huang–Rhys factor is 45. That makes the band 0.71 eV wide at half its height in the cold, and 0.85 eV at 300 K. The two states' parabolas cross 0.13 eV up, which is the classical barrier to capture without light. Any error in HSE06's gap passes into these energies. This capture is at the level (+1/0), 3.05 eV above the valence-band top and 2.69 eV below the conduction-band bottom. That isn't among the levels above, since the state at a charge of 0 misses being stable by 0.49 eV where it comes nearest. In that state, with one unpaired electron and 50% of the atoms' spin on one As and one O, it has 5 O at 1.78 to 2.26 Å, where Hf had 7 O at 2.04 to 2.26 Å (of which 2 O are now 2.66 to 2.82 Å away), and lies 0.4 Å off the site.", "At a charge of −5 the correction for the cell's size is 2.1 eV. It takes the charge as a point, and hasn't been tested here at so high a charge, so what rests on that state is less sure than usual. The study stops at a charge of −5, though the defect may have room for more electrons. So a level may be missing where the Fermi level is high.", "HSE06 often makes so wide a gap too narrow, by a few tenths of an eV or, in the widest, by over 2 eV, so levels may lie further from one edge or both than is given, and one just inside the true gap may be missed."], "on DD-RSH-CAM": ["Our DFT code then relaxed the perfect cell and eight of the defect's structures in DD-RSH-CAM, on the same lattice. The perfect cell's atoms moved by up to 0.06 Å, which gained 0.25 eV, and the defect's structures were given the same moves beforehand. The valence-band top and the gap of 6.72 eV are DD-RSH-CAM's by our DFT code for the crystal's own cell, whose atoms were relaxed likewise, but on a k-mesh and with its symmetry kept. That widened the gap by 0.06 eV. DD-RSH-CAM's share of exact exchange falls from 100% at short range to 20% at long range, which is the inverse of the crystal's electronic permittivity, and is half way between at 0.3 Å. Where a band edge is made of d levels whose shell isn't full, DD-RSH-CAM's gap can be far too wide: by 1 to 3 eV in the monoxides from MnO to NiO (Liu et al., 2020, J. Phys.: Condens. Matter 32, 015502). In our tests it is 0.7 eV too wide in TiO₂, whose shell is empty, and in LiCoO₂, whose cobalt has no moment, it is 6.5 eV where HSE06 gives 4.2.", "The study in r²SCAN has these doubts. At a charge of −5, but for the move of the conduction-band bottom to HSE06's, electrons are bound hardly more deeply than in the perfect crystal, if at all, and may lie on the host. So that charge isn't counted. Whether a charge more negative than −3 is stable isn't known, since that turns on an energy that this method can't give. The hybrid started only from what was supplied, and from that study's structures, so a level beside a charge of −5 isn't settled here either.", "At each structure's end our DFT code searched for a lower electronic state, with the net spin free. The atoms were held in that search, so it can miss a state that is lower only once they have moved. For the states that count it found none more than 0.03 eV lower.", "Last, this hybrid relaxed the defect straight from each supplied structure. At −2, −3, −4 and −5 that gave the state that counts, whose gain on relaxing is from there.", "With r²SCAN, VASP also relaxed the states that are stable or nearly so in a larger supercell, of 192 atoms whose images lie 14.3 Å apart, and corrected them likewise. That changed their energies by +0.05 eV at +1, 0.00 eV at 0, −0.01 eV at −1, −0.03 eV at −2, −0.08 eV at −3, −0.01 eV at −4 and +0.07 eV at −5. DD-RSH-CAM wasn't run in that cell, and its energies at those charges are given the same changes. Any other charge takes the change of the nearest one that was repeated.", "As the Fermi level rises through the gap, the defect's charge seems to go from +1 to −1, then −3, then −5. (+1/−1) lies 3.28 eV above the valence-band top and 3.44 eV below the conduction-band bottom. It takes more than one electron at once (negative U), and there the charge 0 lies 0.60 eV higher. (−1/−3) lies 5.37 eV above the valence-band top and 1.36 eV below the conduction-band bottom. It takes more than one electron at once (negative U), and there the charge −2 lies 0.61 eV higher. (−3/−5) isn't settled, and came out 5.79 eV above the valence-band top and 0.93 eV below the conduction-band bottom. It takes more than one electron at once (negative U), and there the charge −4 lies 0.34 eV higher.", "Counting from the valence-band top, the study from r²SCAN's energies, in HSE06's gap of 5.7 eV, has (+1/−1) at 2.46 eV; (−1/−3) at 4.62 eV; (−3/−5) at 5.00 eV. That puts (+1/−1) 3.25 eV, (−1/−3) 1.09 eV and (−3/−5) 0.71 eV below HSE06's conduction-band bottom. Not all of that study's levels are settled.", "At a charge of +1, it has 6 O at 1.77 to 2.02 Å, where Hf had 7 O at 2.04 to 2.30 Å (of which 1 O is now 3.04 Å away), and lies 0.3 Å off the site. At a charge of −1, it has 3 O at 1.80 to 1.86 Å, where Hf had 7 O at 2.04 to 2.30 Å (of which 4 O are now 2.54 to 2.85 Å away), and lies 0.4 Å off the site. At a charge of −3, it has 2 O at 1.80 to 1.86 Å, where Hf had 7 O at 2.04 to 2.30 Å (of which 5 O are now 2.73 to 3.21 Å away), and lies 0.9 Å off the site, and one O atom has moved 1.1 Å away from the defect's site. At a charge of −5, it has 1 O at 1.94 Å, where Hf had 7 O at 2.04 to 2.30 Å (of which 6 O are now 2.74 to 3.65 Å away), and lies 1.2 Å off the site, and one O atom has moved 2.2 Å off its site.", "The defect's own relaxation in DD-RSH-CAM gained 0.12 eV at +1, 0.06 eV at 0, 0.12 eV at −1, 0.09 eV at −2, 0.10 eV at −3, 0.08 eV at −4 and 0.11 eV at −5.", "The following capture's numbers are only for information, and aren't settled, since one of its two states isn't counted as stable. At a charge of −5 the defect can capture a hole from the valence-band top, which frees 5.45 eV. The atoms then rearrange, by 17.0 amu^½ Å in mass-weighted distance, and give 1.98 eV to phonons, so the emission peaks at 3.47 eV. Of that relaxation, 0.19 eV is the correction for the cell's size, mostly for the ions' polarisation beyond it. The motion and its forces are only those within the cell. An atom moves by 1.5 Å or more, even to the nearest copy of the final structure. Any error in DD-RSH-CAM's gap passes into these energies. So this capture's relaxation may include a step from one well to another, which one pair of parabolas doesn't describe, and no phonon energy, Huang–Rhys factor, barrier or width is given. This capture is at the level (−4/−5), 5.45 eV above the valence-band top and 1.27 eV below the conduction-band bottom. That isn't among the levels above, since the state at a charge of −4 misses being stable by 0.34 eV where it comes nearest. In that state, with one unpaired electron and 50% of the atoms' spin on one As and one Zr, it has 2 O at 1.90 to 1.98 Å, where Hf had 7 O at 2.04 to 2.30 Å (of which 5 O are now 2.52 to 3.42 Å away), and lies 1.0 Å off the site, and one O atom has moved 1.1 Å away from the defect's site.", "At a charge of −5 the correction for the cell's size is 2.1 eV. It takes the charge as a point, and hasn't been tested here at so high a charge, so what rests on that state is less sure than usual. The study stops at a charge of −5, though the defect may have room for more electrons. So a level may be missing where the Fermi level is high."]}, "run_times": ["HSE06 single point, with a search for lower states, in our DFT code, 2 runs (96 atoms): 267 to 774 s each on 8 vCPUs (AMD EPYC).", "HSE06 relaxation, with a search for lower states, in our DFT code, 5 runs (96 atoms): 505 to 2,238 s each on 8 vCPUs (AMD EPYC, Intel Xeon).", "HSE06 band edges of the host in our DFT code (12 atoms): 17 s on 16 vCPUs (AMD EPYC).", "HSE06 relaxation of the host's own cell in our DFT code (12 atoms): 60 s on 8 vCPUs (Intel Xeon).", "HSE06 band edges of the host in our DFT code (12 atoms): 54 s on 8 vCPUs (Intel Xeon).", "DD-RSH-CAM single point, with a search for lower states, in our DFT code (96 atoms): 1,252 s on 8 vCPUs (AMD EPYC).", "DD-RSH-CAM relaxation, with a search for lower states, in our DFT code, 5 runs (96 atoms): 1,147 to 3,967 s each on 8 vCPUs (AMD EPYC, Intel Xeon).", "DD-RSH-CAM band edges of the host in our DFT code (12 atoms): 31 s on 16 vCPUs (AMD EPYC).", "DD-RSH-CAM relaxation of the host's own cell in our DFT code (12 atoms): 119 s on 8 vCPUs (AMD EPYC).", "DD-RSH-CAM band edges of the host in our DFT code (12 atoms): 67 s on 8 vCPUs (AMD EPYC).", "HSE06 relaxation, with a search for lower states, in our DFT code, 4 runs (96 atoms): 25 to 38 s each on one H100.", "DD-RSH-CAM relaxation, with a search for lower states, in our DFT code, 4 runs (96 atoms): 41 to 75 s each on one H100.", "DD-RSH-CAM single point, with a search for lower states, in our DFT code (96 atoms): 34 s on one H100.", "HSE06 single point of a reference in our DFT code, 2 runs (2 atoms): 57 to 61 s each on 8 vCPUs (AMD EPYC).", "r²SCAN single point, with a search for lower states, in our DFT code, 5 runs (96 atoms): 56 to 157 s each on 8 vCPUs (AMD EPYC, Intel Xeon).", "r²SCAN single point of a reference in our DFT code, 2 runs (2 atoms): 6 to 7 s each on 8 vCPUs (AMD EPYC).", "G₀W₀ of the host in our DFT code (12 atoms): 27 s on 16 vCPUs (AMD EPYC).", "G₀W₀ of a doped supercell in our DFT code, 2 runs (96 atoms): 122 to 124 s each on 16 vCPUs (Intel Xeon)."]}